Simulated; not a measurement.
{"formula": "Rb2PrErTe4", "space_group": "P2/m", "property": "band gap", "method": {"name": "HSE06, without phonons or spin–orbit coupling, but for the values that name the coupling", "program": "our DFT code", "known_error": "In our tests on six semiconductors with 4f electrons in the core, HSE06's gap was narrower than the measured one, mostly an edge of absorption, by 0.35 eV on average and by up to 0.6."}, "notes": ["Real 4f levels can lie within the gap, and absorb light below it.", "Coordinates of k are in the reciprocal axes of the conventional cell.", "The remaining notes are on the crystal's structure and ground state.", "Pr and Er are calculated as trivalent, with their 4f electrons held in the core, so those moments and levels are left out. Their PAW files are pslibrary's, regenerated with an added f projector that was set by agreement with VASP.", "The ground state's values with spin–orbit coupling are our DFT code's without it, plus the changes that VASP finds in r²SCAN, since our DFT code can't add it with our PAW files that hold 4f electrons in the core."], "caution": "The crystal's structure or ground state is in some doubt; see the notes after the results.", "values": {"band_gap_eV": 1.89, "gap_type": "direct", "valence_top_at": "Γ", "conduction_bottom_at": "Γ", "least_direct_gap_eV": 1.89, "band_gap_with_spin_orbit_eV": 1.59, "least_direct_gap_with_spin_orbit_eV": 1.59}, "structure": {"cell": {"a": 7.877, "b": 4.541, "c": 8.842, "beta": 107.23}, "sites": [["Rb", "1a", 0, 0, 0], ["Rb", "1e", 0.5, 0.5, 0], ["Pr", "1f", 0, 0.5, 0.5], ["Er", "1g", 0.5, 0, 0.5], ["Te", "2m", 0.2463, 0, 0.7071], ["Te", "2n", 0.2762, 0.5, 0.2981]], "relaxed_in": "r²SCAN+rVV10", "starting_structure": "a calculated one from the Alexandria database"}, "ground_state": {"method": "r²SCAN+rVV10", "program": "our DFT code", "energy_above_hull_meV_per_atom": 7, "band_gap_eV": 1.53, "band_gap_with_spin_orbit_eV": 1.23, "magnetic_order_without_4f_moments": "none"}, "notes_on_the_results": {"notes": ["The conduction bands are as low at the zone-boundary point k = (0.5, 0.5, −0.5), to within 0.01 eV.", "The gap with spin–orbit coupling is HSE06's, less the 0.30 eV that the coupling takes from the gap in VASP's r²SCAN on this structure. That is only an estimate, and may be too wide, since VASP's band edges weren't searched for. The least direct gap with it is estimated in the same way. The coupling can't be added in our DFT code, since our PAW files with 4f electrons in the core are only scalar-relativistic.", "The remaining notes are on the crystal's structure and ground state.", "The ground state's band edges weren't searched for again with spin–orbit coupling, so its gap with that may be too wide."]}, "run_times": {"this_property": ["Our DFT code, HSE06 single point with band energies (8 atoms, 45 k-points, bands at 5 k-points): 2.6 min on 16 vCPUs (Intel Xeon)."]}}